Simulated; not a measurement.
{"formula": "Sr2P2S6", "space_group": "P2_1/c", "property": "surface energy and band edges", "of": {"face": "(1 0 0)", "termination": "S, with S at 0.45 Å and Sr at 0.84 Å beneath it as cut"}, "method": {"name": "r²SCAN on a slab, with HSE06 for the band edges that are marked so", "program": "dft", "known_error": "In our tests on ten faces, ionisation energies were on average 0.4 eV off in HSE06 and 0.8 in r²SCAN, and up to 1.1 and 1.7 too low (MgO), and seven faces' affinities 0.3 and 0.4 eV off on average, and up to 0.9 and 1.2; the surface energy is untested."}, "notes": ["The band edges are the crystal's own, and leave out the face's states in the gap.", "The cut breaks 9.2 Sr–S (3.06 to 3.20 Å) bonds per nm², for the two new faces together.", "The slab is bare and stoichiometric. A learned potential (PET-OMat) chose its cut and starting positions, from which r²SCAN relaxed it, with its middle held. A reconstruction may have been missed.", "The remaining notes are on the crystal's structure and ground state.", "The gap in r²SCAN is typically 20 to 30% too narrow, by our tests."], "values": {"surface_energy_J_per_m2": 0.27, "ionisation_energy_eV": 6.06, "electron_affinity_eV": 2.51, "ionisation_energy_hse06_eV": 6.49, "electron_affinity_hse06_eV": 2.22, "gap_at_face_eV": 3.44, "empty_surface_states_below_conduction_bottom_eV": 0.11, "tensile_surface_stress_averaged_over_directions_N_per_m": -0.1, "outer_atoms_move_out_from_slab_middle_A": {"S": -0.21}}, "structure": {"cell": {"a": 6.717, "b": 7.632, "c": 11.436, "beta": 124.27}, "sites": [["Sr", "4e", 0.2092, 0.1132, 0.2493], ["P", "4e", 0.1285, 0.6071, 0.0655], ["S", "4e", 0.0894, 0.2025, 0.9415], ["S", "4e", 0.2794, 0.688, 0.9633], ["S", "4e", 0.3602, 0.5037, 0.2589]], "relaxed_in": "r²SCAN", "starting_structure": "a calculated one from the Materials Project", "slab": {"atoms": 60, "thickness_A": 16.7, "surface_cell": {"a": 7.63, "b": 11.44, "gamma": 90.0}}}, "ground_state": {"method": "r²SCAN", "program": "dft", "energy_above_hull_meV_per_atom": 0, "magnetic_order": "none"}, "run_times": {"this_property": ["The learned potential PET-OMat, first guess at the structure, which DFT may not use (20 atoms): 12 s on 4 vCPUs (AMD EPYC).", "The learned potential PET-OMat, screening and relaxations of candidate slabs, 3 runs (at most 128 atoms): from 76 s (1 face) to 7.7 min (15 faces) on 16 vCPUs (AMD EPYC), summing to 10 min.", "r²SCAN relaxation in a fixed cell, 6 runs (6 k-points, cell with vacuum): from 16 s (40 atoms, 4 steps) to 41 s (60 atoms, 7 steps) on 16 vCPUs (AMD EPYC), summing to 3.0 min.", "r²SCAN single point, 6 runs (cell with vacuum): from 13 s (40 atoms, 6 k-points) to 50 s (60 atoms, 9 k-points) on 16 vCPUs, summing to 2.6 min.", "r²SCAN single point, 6 runs: from 10 s (20 atoms, 30 k-points) to 54 s (40 atoms, 4 k-points, cell with vacuum) on 4 vCPUs (AMD EPYC), summing to 2.7 min.", "r²SCAN single point with band energies, 3 runs (60 atoms, cell with vacuum): from 55 s (6 k-points, bands at 14 k-points) to 98 s (9 k-points, bands at 17 k-points) on 16 vCPUs (AMD EPYC), summing to 3.5 min.", "r²SCAN single point with band energies, 2 runs (20 atoms, bands at 1 k-point): 11 s (12 k-points) and 13 s (18 k-points) on 4 vCPUs (AMD EPYC).", "HSE06 single point with band energies (20 atoms, 12 k-points, bands at 1 k-point): 18 s on 16 vCPUs (AMD EPYC).", "HSE06 single point, 3 runs (40 atoms, cell with vacuum): from 8.7 min (2 k-points) to 19 min (4 k-points) on 16 vCPUs, summing to 43 min.", "Together these used 17 vCPU-hours.", "These runs were for 3 cuts of its faces together."]}}